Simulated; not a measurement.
{"formula": "K3TaF8", "space_group": "P6_3mc", "property": "piezoelectric response", "method": {"name": "r²SCAN, from the Berry phases and stresses of strained cells, the Born charges and the vibrations at Γ, at 0 K", "program": "dft", "known_error": "In our tests of r²SCAN on three crystals like wurtzite, d₃₃ was 2 to 20% from the measured one, and a soft crystal's coefficients, or those whose electrons' and atoms' parts largely cancel, can be much further off."}, "notes": ["The coefficients are the independent ones of one domain, in Voigt's notation, with x along a and y in the plane of a and b. e is for a held strain, and d for a free crystal. Both change sign in the inverted crystal.", "The values leave out spin–orbit coupling.", "The remaining notes are on the crystal's structure and ground state.", "The gap of a halide in r²SCAN is typically 25 to 35% too narrow, by our tests."], "values": {"largest_longitudinal_e_C_per_m2": 0.38, "largest_longitudinal_d_pC_per_N": 10.9, "largest_shear_d_pC_per_N": 12.2, "size_of_hydrostatic_d_pC_per_N": 3.4, "largest_longitudinal_g_mV_m_per_N": 185, "largest_thickness_coupling_k2_percent": 5.3, "largest_shear_thickness_coupling_k2_percent": 4.6, "largest_clamped_film_e31f_C_per_m2": 0.26, "largest_harvesting_figure_GPa": 1.2, "e_C_per_m2": {"e15": 0.07, "e31": 0.1, "e33": -0.38}, "d_pC_per_N": {"d15": 4.6, "d31": 3.7, "d33": -10.9}, "elastic_constants_GPa": {"C11": 55.5, "C12": 29.6, "C13": 20.0, "C33": 48.9, "C44": 14.4}}, "structure": {"cell": {"a": 8.227, "c": 6.242}, "sites": [["K", "6c", 0.1542, 0.8458, 0], ["Ta", "2b", "1/3", "2/3", 0.4953], ["F", "2a", 0, 0, 0.258], ["F", "2b", "1/3", "2/3", 0.8099], ["F", "6c", 0.2008, 0.7992, 0.5733], ["F", "6c", 0.438, 0.562, 0.2889]], "relaxed_in": "r²SCAN", "starting_structure": "a measured one from the Crystallography Open Database"}, "ground_state": {"method": "r²SCAN", "program": "dft", "energy_above_hull_meV_per_atom": 0, "magnetic_order": "none"}, "notes_on_the_results": {"notes": ["The longitudinal e is largest in size along c, at −0.38 C/m². Of that, −0.03 comes from the electrons with the atoms held, and −0.35 from the atoms' shifts, to which the vibration at 98 cm⁻¹ (53% K, 30% F and 17% Ta, by kinetic energy) gives −0.22.", "A plate's most nearly longitudinal thickness vibration has a coupling k² of up to 5.3%, with the plate's normal along c. Along it, the static permittivity with the cell held is 6.1, and the stiffness against stretching is 49 GPa. A shear thickness vibration's k² is up to 4.6%, with the normal along any direction 34° from c. Its motion is along (x, y, z) = (0.83, 0.00, −0.56) if the normal lies between x and z, with an e of 0.20 C/m² in size and a stiffness at zero field of 15.8 GPa. The static permittivity along that normal is 6.0.", "In a film that its substrate holds in the plane, the transverse coefficient e₃₁,f, which is the charge on its faces for a stretch in the plane, is up to 0.26 C/m² in size, with the film's normal along c. With that normal, e₃₁,f is +0.26 C/m² for any stretch in the plane. Of the +0.26, +0.01 comes from the electrons with the atoms held, and +0.25 from the atoms' shifts, to which the vibration at 98 cm⁻¹ (53% K, 30% F and 17% Ta, by kinetic energy) gives +0.19. The harvesting figure e₃₁,f²/ε is up to 1.2 GPa, with the normal along c, where the film's relative permittivity is 6.4.", "In size, the largest longitudinal d is 10.9 pC/N, along c. The largest voltage coefficient g of a plate with electrodes on its faces, which is d over the free crystal's permittivity, both along its normal, is 185 mV m/N, along c. The largest shear coefficient of any cut is 12.2 pC/N in size, with the field along any direction 33° from c, and the shear in a plane that contains the field. The hydrostatic coefficient, which is the polarisation that an equal pressure on all sides gives, is 3.4 pC/N in size. For a field along the polar axis, in whichever sense gives the larger result, the least of the three principal strain coefficients is −3.7 pC/N."]}, "run_times": {"this_property": ["r²SCAN DFPT Γ-point phonons, permittivity and Born charges with their ground state (24 atoms, 36 k-points, further k-points of its own for the field's response): 41 s on 16 vCPUs (AMD EPYC).", "r²SCAN single point with Berry-phase polarisation, 5 runs (24 atoms, 36 k-points): 16 to 27 s each on 4 vCPUs (Intel Xeon), summing to 1.8 min.", "Together these used 18 vCPU-minutes."]}}